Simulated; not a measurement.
{"step": "RhCp(CO)2* + O* → Rh(CO)2* + cyclo[CH(O)CHCHCHCH]*", "abbreviations": {"Cp": "cyclopentadienyl, C5H5"}, "face": "Rh(211)", "about": "Part of a network of reactions for the thermal atomic layer deposition of Rh on itself. The slab was cut from the crystal at rev-vdW-DF2's lattice (a = 3.811 Å), and is 8.4 Å thick, with its lowest 50% of atoms held. It has (111) terraces three atoms wide, between (100) steps. In rev-vdW-DF2's tests of this slab with Cl, CO and an adatom, a finer k-mesh than the energies' moved an energy of adsorption by up to 0.02 eV (1.3%), a wider cell (where the site was the same) by 0.006 eV (0.4%), and more held layers by 0.03 eV (1.7%), where the percentages are of those energies' mean size. The clean slab has no moment in rev-vdW-DF2, but r²SCAN+rVV10 has a magnetic state that is 2 meV an atom lower, which isn't used.", "method": "Plane-wave PAW DFT in our DFT code. rev-vdW-DF2 made the structures and vibrations, from starts that learned potentials proposed, and r²SCAN+rVV10, optB88-vdW and RPBE are single points on those structures. optB88-vdW is close kin to rev-vdW-DF2, so their agreement shows little, and RPBE has no dispersion, so it binds large fragments too weakly. A star marks what is adsorbed. Each fragment is alone in its cell on a clean face, where a film that grows is crowded and rough. Energies are electronic, with no zero-point energy unless they say so. The slab is Rh120, with its lowest 60 atoms held, in a cell of 1.78 nm² by 25 Å, with a dipole correction. Its k-mesh is 2×2 shifted for structures and 2×2 shifted for energies, which are extrapolated from a Gaussian smearing of 0.2 eV. Each energy had a search for lower electronic states. rev-vdW-DF2's also tested for a magnet, and the other methods have spin only where it found one. Wavenumbers are with the slab held still, so by the reduced mass the stretch of a bond to one of its atoms is too low, by up to about half where that atom is much the lighter. Reactants and products are each at their lowest found, and apart, from runs that aren't among those timed here. For a metal complex that any cycle doses, a whole silane, H2, O2, O3 and N2O, that is only among the forms in which it lands from the gas. Atoms count as bonded within 1.22 times the sum of their covalent radii plus 0.1 Å, and hollows of different stacking aren't told apart.", "search": "The learned potential PET-MAD began 64 scans, and refined the lowest. Another learned potential climbed from 32 copies of the lowest tops. A second search began from a low pose of RhCp(CO)2* that DFT had relaxed. DFT tried 3 of the lowest paths, and a lower one may exist. Moves between sites and conformers are taken to be faster than the step. One calculator jumped between all these structures, which is the likely cause of any warning on its trajectory's energy.", "known_errors": ["Against 15 barriers of small molecules on Ru, Rh, Ir and NiAl, derived from measurements (three are those of functionals that match molecular beams, one of them RPBE), the mean absolute error was 0.41 eV (46% of the mean size) in rev-vdW-DF2, 0.50 (55%) in r²SCAN+rVV10, 0.35 (39%) in optB88-vdW and 0.16 (18%) in RPBE. On average rev-vdW-DF2 put the 7 from the gas 0.56 eV (77%) too low, the 5 splittings on the surface 0.29 eV (31%) too low and the 3 recombinations 0.28 eV (22%) too high. In rev-vdW-DF2, 29 differences between them of over 0.2 eV (0.87 on average) were 58% off, and 86% had the right sign. So rev-vdW-DF2 missed our pass mark (0.2 eV and 25%, with differences under 50% off and 85% right in sign). RPBE met it. Trends between faces are barely tested. No measured case had a halogen, a precursor or a large ligand, or was on Mo or a silicide.", "In all 26 whole reactions that were checked against tabulated enthalpies (of metal halides, carbonyls and RuO₄), all four methods put the way from the gaseous precursor to the film too far uphill, by a mean 1.6 to 1.9 eV a molecule (47% to 57% of the mean size). Their spread doesn't show this error, and how it's shared among the steps is unknown.", "A random 162 steps were searched again on PET-MAD alone, about three times as hard and from another seed. In rev-vdW-DF2 its top was over 0.1 eV lower (about 14% of a typical barrier) in 24, and that much higher in 11. Only 10 of the lower ones were converged saddles that lead to the products, and those were at most 0.5 eV lower.", "As a test of the program alone, VASP made r²SCAN+rVV10 single points on the same structures for 1099 steps of smaller fragments without spin. Its barriers differed from our DFT code's by a mean 0.004 eV (0.6% of their mean size), and by at most 0.03."], "outcome": "The top is a saddle that was converged on DFT's forces, with a negative curvature along its mode. DFT relaxations from its two sides gave the structures before and after it. Those could stop at 0.05 eV/Å, so either may be a shelf and no true minimum.", "top_above_the_reactants_eV": {"rev-vdW-DF2": 1.86, "r²SCAN+rVV10": 1.96, "optB88-vdW": 1.78, "RPBE": 1.95, "range": "0.18 eV, 10% of their mean size (0.18 eV without RPBE)"}, "reaction_energy_eV": {"rev-vdW-DF2": 0.75, "r²SCAN+rVV10": 0.74, "optB88-vdW": 0.71, "RPBE": 0.67, "range": "0.08 eV, 11% of their mean size (0.04 eV without RPBE)", "signs": "agree"}, "rates": {"about": "By transition-state theory, at kT/h over the highest in free energy of the top and the two sides, with no tunnelling, diffusion or count of equivalent paths. Where two fragments meet, a constant is per site, and is to be multiplied by both coverages. The adsorbate's atoms vibrate harmonically on a rigid slab, with imaginary modes and those under 50 cm⁻¹ raised to that, which understates the entropy of what is loosely bound.", "°C": [200, 300, 400], "forward": {"rev-vdW-DF2_zero_point_change_to_the_top_eV": -0.01, "rev-vdW-DF2_prefactor_over_the_top_at_300_°C_per_s": "7.6e+12", "log10_rate_constant_per_s": {"rev-vdW-DF2": [-6.9, -3.4, -0.9], "r²SCAN+rVV10": [-7.9, -4.3, -1.7], "optB88-vdW": [-6.0, -2.7, -0.4], "RPBE": [-7.9, -4.2, -1.6], "range": [1.9, 1.6, 1.3], "range_without_RPBE": [1.9, 1.6, 1.3]}}, "backward": {"rev-vdW-DF2_zero_point_change_to_the_top_eV": -0.07, "rev-vdW-DF2_prefactor_over_the_top_at_300_°C_per_s": "2.7e+13", "log10_rate_constant_per_s": {"rev-vdW-DF2": [2.3, 4.3, 5.7], "r²SCAN+rVV10": [1.1, 3.3, 4.9], "optB88-vdW": [2.8, 4.7, 6.1], "RPBE": [0.4, 2.8, 4.4], "range": [2.4, 1.9, 1.7], "range_without_RPBE": [1.7, 1.4, 1.2]}}}, "in_rev-vdW-DF2": {"apart": {"RhCp(CO)2*": "Rh to 5 Rh; C to 1 Rh (×7)", "O*": "O to 2 Rh", "Rh(CO)2*": "Rh to 5 Rh; C to 2 Rh; C to 1 Rh", "cyclo[CH(O)CHCHCHCH]*": "O to 1 Rh; C to 1 Rh (×4)"}, "along_the_path": {"before": {"eV_against_the_top_on_the_structures_mesh": -1.04, "parting_Rh1–C4_Å": 2.52, "forming_C10–O16_Å": 3.18, "bonded": "Rh to 5 Rh; C to 1 Rh (×7); O to 3 Rh"}, "top": {"eV_against_the_top_on_the_structures_mesh": 0.0, "parting_Rh1–C4_Å": 2.73, "forming_C10–O16_Å": 2.02, "bonded": "Rh to 5 Rh; C to 1 Rh (×6); O to 2 Rh"}, "after": {"eV_against_the_top_on_the_structures_mesh": -0.83, "parting_Rh1–C4_Å": 2.94, "forming_C10–O16_Å": 1.4, "bonded": "Rh to 5 Rh; C to 1 Rh (×6); O to 1 Rh"}}, "at_the_top": {"bonds_to_the_slab_Å": {"Rh1–Rh(s)": [2.62, 2.65, 2.66, 2.69, 2.7], "C2–Rh(s)": [2.23], "C4–Rh(s)": [2.13], "C6–Rh(s)": [2.18], "C8–Rh(s)": [2.17], "C12–Rh(s)": [2.0], "C14–Rh(s)": [2.02], "O16–Rh(s)": [1.95, 2.05]}, "own_bonds_Å": {"C2–C4": 1.45, "C4–C6": 1.48, "C6–C8": 1.43, "C2–C10": 1.46, "C8–C10": 1.46, "Rh1–C12": 2.01, "C12–O13": 1.18, "Rh1–C14": 2.0, "C14–O15": 1.18}, "bader_charge_e": -0.95, "bader_charges_e": {"Rh1": 0.23, "C2": -0.09, "C4": -0.1, "C6": -0.07, "C8": -0.08, "C10": 0.1, "C12": 0.81, "O13": -1.08, "C14": 0.81, "O15": -1.09, "O16": -0.73}, "work_function_eV": {"clean": 5.14, "with_it": 5.02}, "d_band_centre_of_the_bonded_atoms_when_clean_eV": -1.77, "largest_move_of_a_slab_atom_Å": 0.27, "wavenumbers_cm-1": "365i 31 39 80 94 118 126 149 163 195 202 233 284 299 346 347 357 372 379 385 415 425 560 572 739 754 771 785 832 869 938 943 960 989 1020 1031 1213 1259 1276 1334 1365 1788 1808 2859 3094 3107 3111 3119", "structure_Å": "Rh1 0.00 0.00 0.82; C2 -3.18 1.39 2.19; H3 -3.57 0.45 2.60; C4 -1.77 1.69 2.03; H5 -0.98 1.10 2.53; C6 -1.66 3.16 1.93; H7 -0.71 3.69 2.01; C8 -2.94 3.73 2.21; H9 -3.12 4.74 2.58; C10 -3.91 2.65 2.34; H11 -4.80 2.72 2.95; C12 -0.63 -1.70 1.69; O13 -0.40 -2.29 2.68; C14 1.86 0.33 1.46; O15 2.41 0.45 2.50; O16 -5.22 2.92 0.83; Rh(s) -0.17 1.39 -1.44; Rh(s) 0.38 -1.32 -1.41; Rh(s) 2.25 0.45 -0.51; Rh(s) -2.43 0.97 0.14; Rh(s) -1.84 -1.82 0.10; Rh(s) -2.67 3.63 0.06; Rh(s) -4.83 1.75 -0.68; Rh(s) -5.31 4.38 -0.61"}}, "notes": ["Whatever has over nine atoms other than H is in a wider cell than the rest. Each energy is taken against its own cell's clean slab."], "doubts": ["Some of these results are doubtful; see the notes after them."], "notes_on_the_results": {"doubts": ["RhCp(CO)2* is 0.55 eV higher in rev-vdW-DF2 in the lowest pose found with no bond past the usual limit."]}, "run_times": ["a search for a fragment's poses with the learned potential PET-MAD (135 atoms): 2,460 s on 16 vCPUs (AMD EPYC).", "a search for a step's saddles with the learned potential PET-MAD, 2 runs (136 atoms): 3,529 to 9,338 s each on 16 vCPUs (AMD EPYC, Intel Xeon).", "rev-vdW-DF2 search for a saddle and its ends in our DFT code, with the learned potential PET-MAD choosing the steps, 4 runs (136 atoms): 2,433 to 26,940 s each on 16 vCPUs (AMD EPYC, Intel Xeon).", "rev-vdW-DF2 relaxation of a slab in our DFT code (120 atoms): 124 s on 16 vCPUs (AMD EPYC).", "rev-vdW-DF2 single point on a slab in our DFT code, with a search for lower electronic states, 3 runs (120 to 136 atoms): 351 to 678 s each on 16 vCPUs (AMD EPYC, Intel Xeon).", "r²SCAN+rVV10 single point on a slab in our DFT code, with a search for lower electronic states, 2 runs (120 to 136 atoms): 295 to 382 s each on 16 vCPUs (AMD EPYC).", "optB88-vdW single point on a slab in our DFT code, with a search for lower electronic states, 2 runs (120 to 136 atoms): 85 to 405 s each on 16 vCPUs (AMD EPYC, Intel Xeon).", "RPBE single point on a slab in our DFT code, with a search for lower electronic states, 2 runs (120 to 136 atoms): 174 to 225 s each on 16 vCPUs (Intel Xeon).", "searches for saddles and their ends with a learned potential, and not DFT (136 atoms): 30 s on one shared H100.", "rev-vdW-DF2 force constants of an adsorbate by finite differences in our DFT code, 3 runs (136 atoms): 1,838 to 3,009 s each on 16 vCPUs (AMD EPYC, Intel Xeon)."]}